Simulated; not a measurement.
{"material": "amorphous Ge₁₄Te₅₀Se₃₆", "nominal_atomic_percent": {"Ge": 14.0, "Se": 36.0, "Te": 50.0}, "how_its_cells_were_made": "A learned potential (a NEP) cooled 6 melts of about 100 atoms (starting temperature 1200 K) at 0.7 K/ps, under 0.3 GPa, and another, PET-MAD, annealed them. VASP, in r²SCAN+rVV10 without spin, then relaxed each glass's atoms and volume at 0 K. The melts were cooled under a load, which was chosen to bring six trial glasses near their measured densities. So fast a quench leaves more disorder than a real glass has, and the composition may really crystallise or unmix.", "caution": "Some of these results are doubtful; see the notes after them.", "cells": 6, "density": {"method": "The volume that VASP's r²SCAN+rVV10 gave after the learned potential's quench.", "known_error": "It was about 4% under the measured density in 32 chalcogenide glasses and films.", "g_per_cm3": 5.05}, "thermal_conductivity": {"method": "Calculated by the harmonic theory of Allen and Feldman, in r²SCAN+rVV10 without spin, by our plane-wave PAW DFT code. That relaxed each cell's atoms again at its volume, to 0.003 eV/Å, and found its force constants by perturbation theory, at 300 eV and Γ. They were interpolated to 4×4×4 wavevectors, with the long-ranged forces of the Born charges. Those forces are left out in cells 4, 5 and 6, and the levels there are smeared by 0.05 eV. A mode's diffusivity sums its couplings to the others by the heat flux, and we gave that sum's delta function a Gaussian's standard deviation of 0.3 to 0.31 meV, which is four spacings of the lower half of the modes. The modes have Bose–Einstein statistics, and the structure is frozen at every temperature. Anharmonicity, the long free paths of sound waves, any electrons' heat and a film's interfaces are left out.", "known_error": "It usually reads low, and it failed its check on changes. For about 35 chalcogenide glasses and films at room temperature, it gave a median of about 0.75 of the measured value, and 0.6 to 1.15 for eight in ten. Most bulk selenides read about 0.7, as did Ge₂Sb₂Te₅, the best-measured film, while one laboratory's films and two Te-rich glasses mostly read high. It followed the changes among bulk Ge–Ga–Se glasses, but among like tellurides it did worse than assuming none. Other temperatures are unchecked, and many such glasses soften or crystallise below 600 K.", "numerical_tests": "In tests on about ten chalcogenide cells, another k-point moved the value at 300 K by up to 4%, and the recommended 500 eV by about 1% at most. Leaving out the Born charges' forces lowered it by 2 to 6%. VASP's force constants, with our own sum, gave 7% more in one cell. Twice the atoms moved GeSe₂'s by −1 ± 3%.", "cautions": ["Some of these results are doubtful; see the notes after them."], "at_300_k_w_per_m_k": 0.129, "its_standard_error_over_the_cells": 0.0007, "by_cell_at_300_k_w_per_m_k": {"1": 0.129, "2": 0.13, "3": 0.126, "4": 0.127, "5": 0.13, "6": 0.13}, "thermal_diffusivity_at_300_k_mm2_per_s": 0.109, "by_temperature_w_per_m_k": {"100 K": 0.122, "150 K": 0.126, "200 K": 0.127, "250 K": 0.128, "300 K": 0.129, "400 K": 0.129, "500 K": 0.129, "600 K": 0.13}, "notes_on_the_results": {"cautions": ["In cells 1, 3, 4 and 6, some interpolated modes away from Γ are imaginary, and are left out.", "Cell 5: Its response to a field was very uneven, or off by over 10% by the program's estimate, so it was run again without the field."]}}, "minimum_thermal_conductivity": {"method": "Cahill and Pohl's formula, for comparison, with the speeds of sound from Voigt's averages of VASP's r²SCAN+rVV10 elastic constants. For those a learned potential proposed how the ions follow a strain.", "known_error": "It reads high. For about 35 chalcogenides, the value at 300 K was a median 1.3 times the measured one, and 1.1 to 2.1 for eight in ten. Such cells' Young's moduli average about 14% under the measured ones, so the speeds are probably a little low.", "longitudinal_and_transverse_speeds_km_per_s": [2.12, 1.16], "at_300_k_w_per_m_k": 0.23, "at_high_temperature_w_per_m_k": 0.24}, "thermodynamics": {"method": "Our harmonic sums over the same r²SCAN+rVV10 modes of our DFT code, at constant volume.", "known_error": "They weren't checked against measurements. They leave out anharmonicity, expansion, the glass transition and the configurational entropy.", "heat_capacity_j_per_g_k": {"100 K": 0.187, "150 K": 0.213, "200 K": 0.225, "250 K": 0.231, "300 K": 0.235, "400 K": 0.238, "500 K": 0.24, "600 K": 0.241}, "vibrational_entropy_at_300_k_j_per_k_and_mole_of_atoms": 46.5, "zero_point_energy_mev_per_atom": 21.8}, "vibrations": {"method": "Our sums over the same harmonic r²SCAN+rVV10 modes and Allen–Feldman diffusivities of our DFT code, with the cells pooled. A participation ratio is 1 where all atoms share a mode's energy equally.", "known_error": "They weren't checked against measurements. In four cells of various glasses, VASP's wavenumbers agreed within about 5 cm⁻¹ (root mean square). So small a cell describes the lowest band poorly, and overstates a localised mode's participation ratio.", "columns": ["per cent of the modes", "their mean diffusivity in mm²/s", "per cent of the conductivity at 300 K", "their mean participation ratio at Γ", "per cent of the infrared intensity at Γ, by the Born charges of cells 1, 2 and 3"], "by_wavenumber_per_cm": {"0 to 20": [3.9, 0.426, 15.9, 0.38, 0.8], "20 to 40": [12.0, 0.248, 28.4, 0.44, 3.5], "40 to 60": [13.6, 0.177, 22.9, 0.45, 4.7], "60 to 80": [13.6, 0.127, 16.3, 0.42, 7.6], "80 to 100": [11.2, 0.086, 9.1, 0.37, 8.7], "100 to 120": [7.0, 0.046, 3.0, 0.26, 8.0], "120 to 140": [4.8, 0.026, 1.2, 0.15, 5.3], "140 to 160": [4.7, 0.019, 0.8, 0.1, 8.8], "160 to 180": [6.0, 0.015, 0.8, 0.1, 4.3], "180 to 200": [4.7, 0.009, 0.4, 0.07, 4.1], "200 to 220": [3.4, 0.006, 0.2, 0.04, 3.9], "220 to 240": [3.6, 0.005, 0.2, 0.05, 9.2], "240 to 260": [3.3, 0.009, 0.2, 0.07, 10.4], "260 to 280": [3.7, 0.011, 0.3, 0.08, 11.7], "280 to 300": [3.3, 0.006, 0.2, 0.07, 8.0], "300 to 320": [1.0, 0.005, 0.0, 0.06, 0.9], "320 to 340": [0.1, 0.0, 0.0, 0.07, 0.0]}}, "dielectric_response": {"method": "Perturbation theory in r²SCAN+rVV10 by our DFT code, on one shifted k-point, with the ions' part from the harmonic modes at Γ. One soft mode can dominate that part in a cell, so these are medians over cells 1, 2 and 3.", "known_error": "These weren't checked against measurements, and defect levels in a quenched cell's gap can inflate them. In 99 chalcogenide cells the electronic constant was a median 6% above that of a method in VASP, and the static one 9%. In cells 1, 2 and 3, the program warned that the k-points may be too few for this response.", "electronic_dielectric_constant": 12.4, "static_dielectric_constant": 24.0, "mean_born_charges_e": {"Ge": 2.55, "Se": -1.3, "Te": 0.23}}, "notes_on_the_results": {"caution": ["Some or all of this glass's cells have partly unmixed, into domains about as wide as a cell. So the values can depend on the cell's size, and needn't be a uniform glass's. "]}, "run_times": ["r²SCAN+rVV10 relaxation, perturbation theory with a field and Allen–Feldman sums in our DFT code, 4 runs (100 atoms): 2,461 to 3,166 s each on 16 vCPUs (AMD EPYC).", "r²SCAN+rVV10 relaxation, perturbation theory and Allen–Feldman sums in our DFT code, 3 runs (100 atoms): 2,845 to 3,729 s each on 16 vCPUs (AMD EPYC, Intel Xeon)."]}